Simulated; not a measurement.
{"formula": "Ce2BrCl5", "space_group": "Pm", "property": "band gap", "method": {"name": "HSE06, without phonons or spin–orbit coupling", "program": "dft", "known_error": "We have no test on such magnets, and in our tests on 44 magnetic insulators of 3d metals HSE06 missed the measured gap by 0.7 eV on average."}, "notes": ["Coordinates of k are in the reciprocal axes of the conventional cell.", "The remaining notes are on the crystal's structure and ground state.", "r²SCAN+U can choose the wrong magnetic order, or give one to a crystal that really has none."], "caution": "The crystal's structure or ground state is in some doubt; see the notes after the results.", "values": {"band_gap_eV": 4.64, "gap_type": "direct", "valence_top_at": "Γ", "conduction_bottom_at": "Γ", "least_direct_gap_eV": 4.64, "sizes_of_the_largest_moments_within_atomic_spheres_μB": {"Ce": 0.99}}, "structure": {"cell": {"a": 7.495, "b": 4.329, "c": 7.634, "beta": 118.55}, "sites": [["Ce", "1a", 0, 0, 0], ["Ce", "1b", 0.3369, 0.5, 0.6682], ["Br", "1a", 0.39, 0, 0.4133], ["Cl", "1a", 0.0626, 0, 0.6364], ["Cl", "1a", 0.5788, 0, 0.9392], ["Cl", "1b", 0.2718, 0.5, 0.0178], ["Cl", "1b", 0.7642, 0.5, 0.7361], ["Cl", "1b", 0.9762, 0.5, 0.2485]], "relaxed_in": "r²SCAN+U (U = 1 eV on Ce)", "starting_structure": "a calculated one from the Open Quantum Materials Database"}, "ground_state": {"method": "r²SCAN+U", "program": "dft", "energy_above_hull_meV_per_atom": 4, "band_gap_eV": 1.93, "magnetic_order": "ferromagnetic", "kind_of_order_is_decided_in_this_method": false}, "notes_on_the_results": {"notes": ["Both edges belong to the majority spin.", "The conduction bands are as low at the zone-boundary point k = (0, 0.5, 0.5), to within 0.01 eV.", "The remaining notes are on the crystal's structure and ground state.", "The magnetic order is undecided, since the lowest states are too close to rank with confidence.", "The gap depends on the order: in r²SCAN+U and on the same k-points, another state, with opposed spins and no net moment, has a gap that is 0.06 eV wider."]}, "run_times": {"this_property": ["HSE06 single point with band energies, with its SCF unconverged (8 atoms, 45 k-points, bands at 9 k-points, spin-polarised): 37 s on 16 vCPUs (Intel Xeon).", "HSE06 single point with band energies (8 atoms, 45 k-points, bands at 9 k-points, spin-polarised): 17 min on 16 vCPUs (Intel Xeon).", "Together these used 4.6 vCPU-hours."]}}